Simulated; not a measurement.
{"formula": "TiO2", "space_group": "I4_1/amd", "property": "point defect", "of": {"defect": "interstitial Zn"}, "method": {"name": "DD-RSH-CAM supercell at one k-point, with the atoms relaxed from where r²SCAN left them after a search in PBEsol, and corrected for its size, with r²SCAN's changes of energy in a larger supercell of 144 atoms", "program": "Our DFT code for the hybrid's energies, with VASP 6.6.1 for the search and the defect's orbitals, our DFT code for the band gap and the permittivities, and pydefect 0.10.1 for the correction", "known_error": "This sort of defect wasn't checked systematically, but donors' levels deeper than 0.1 eV were 0.4 eV from measured ones on average, and anion vacancies' 0.2 eV; those tests had no larger supercell and no relaxation in the hybrid. This method failed a later check on impurities of many sorts, though it would have passed without the cases in Ge. It missed 6 of 24 measured levels, and we allowed at most a fifth. With each missed one put at a band edge, it was off by 19% of the gap on average, and a guess of mid-gap by 28%. That leaves out 82 more, which it hadn't settled or hadn't been run for. Of the 17 in hosts other than Ge it missed 3, and was off by 14%, against that guess's 25%. Those checks against measurement, and any on this hybrid's levels in the notes, took its energies from VASP, and weren't repeated with our DFT code's, which are used here."}, "notes": ["Charges from +2 to 0 were calculated, in a supercell of 72 atoms whose images lie 9.6 Å apart. There, at one mean-value k-point, away from Γ, VASP relaxed eight defect structures with PBEsol, and then, with r²SCAN, the best at each charge that the defect held. A relaxation stops, often at its first step in the second functional, once it is predicted to gain under 4 meV more in the first or 8 meV in the second, and that gain is counted. One that runs out of steps may have up to 50 meV left. The size correction (after Kumagai and Oba) uses a static permittivity of 27 to 57 by axis.", "Each charge's spin was chosen at a k-point that splits degenerate levels, and in PBEsol unless another came close there, so a higher one may be the true one. Only its likeliest places were calculated, so a lower one may have been missed. Only the nearest neighbours are listed, so longer bonds may be left out.", "The remaining notes are on the crystal's structure and ground state.", "The gap in r²SCAN is typically 20 to 30% too narrow, by our tests."], "caution": "Some of these results are doubtful; see the notes after them.", "values": {"host_band_gap_eV": 4.66, "stable_charges": [2, 1, 0], "further_charges_may_be_stable": true, "transition_levels": [{"charges": "+2/+1", "above_valence_band_eV": 4.24, "below_conduction_band_eV": 0.43}, {"charges": "+1/0", "above_valence_band_eV": null, "below_conduction_band_eV": null}], "capture_of_a_carrier": {"charge_before": 1, "captures": "hole", "zero_phonon_line_eV": 4.24, "relaxation_energy_eV": 0.95, "mean_phonon_energy_meV": 93, "huang_rhys_factor": 10.3, "classical_barrier_to_nonradiative_capture_eV": 2.84, "emission_peak_if_radiative_eV": 3.28, "emission_width_at_300_K_eV": 0.72}}, "structure": {"origin_choice": 2, "cell": {"a": 3.778, "c": 9.583}, "sites": [["Ti", "4a", 0, 0.75, 0.125], ["O", "8e", 0, 0.25, 0.0823]], "relaxed_in": "r²SCAN", "starting_structure": "a measured one from the Crystallography Open Database"}, "ground_state": {"method": "r²SCAN", "program": "our DFT code", "energy_above_hull_meV_per_atom": 0, "magnetic_order": "none"}, "notes_on_the_results": {"notes": ["VASP then relaxed the perfect cell and two of the defect's structures in DD-RSH-CAM, on the same lattice. The perfect cell's atoms moved by up to 0.02 Å, which gained 0.21 eV, and the defect's structures were given the same moves beforehand. The valence-band top is the perfect cell's highest level, moved by r²SCAN's step from its k-point to the true top. The gap of 4.66 eV is DD-RSH-CAM's by our DFT code on r²SCAN's structure, plus the 0.09 eV by which relaxing widened it at the cell's k-point. DD-RSH-CAM's share of exact exchange falls from 100% at short range to 17% at long range, which is the inverse of the crystal's electronic permittivity, and is half way between at 0.3 Å. Where a band edge is made of d levels whose shell isn't full, DD-RSH-CAM's gap can be far too wide: by 1 to 3 eV in the monoxides from MnO to NiO (Liu et al., 2020, J. Phys.: Condens. Matter 32, 015502). In our tests it is 0.7 eV too wide in TiO₂, whose shell is empty, and in LiCoO₂, whose cobalt has no moment, it is 6.5 eV where HSE06 gives 4.2. Our DFT code then relaxed each of VASP's DD-RSH-CAM supercells further, with its own PAW files, starting from VASP's spins, and sought no other spin. The hybrid's structures, energies and forces, the potentials for its size corrections and the perfect cell's moves, gain and levels are all our DFT code's. VASP's runs give only the shapes and heights of the defect's orbitals, which decide whether a state counts, and the atoms' shares of the spin.", "With r²SCAN, VASP also relaxed the states that are stable or nearly so in a larger supercell, of 144 atoms whose images lie 12.2 Å apart, and corrected them likewise. That changed their energies by −0.01 eV at +2. DD-RSH-CAM wasn't run in that cell, and its energies at those charges are given the same changes.", "As the Fermi level rises through the gap, the defect's charge goes from +2 to +1, then 0. (+2/+1) lies 4.24 eV above the valence-band top and 0.43 eV below the conduction-band bottom. (+1/0) isn't settled: at a charge of 0, a further electron may well be held like the one before it, but this method can't show by how much. It isn't known whether the defect can turn negative.", "Counting from the valence-band top, the study from r²SCAN's energies, in HSE06's gap of 3.6 eV, has (+2/+1) shallow, about 0.017 eV from the conduction-band bottom by a hydrogen-like model; (+1/0) shallow, under 0.01 eV from the conduction-band bottom by a hydrogen-like model.", "At a charge of +2, it has 5 O at 1.94 to 2.21 Å. At a charge of +1, with one unpaired electron and 92% of the atoms' spin on one Ti, it has 5 O at 1.95 to 2.17 Å.", "At a charge of +1 the defect can capture a hole from the valence-band top, which frees 4.24 eV. The atoms then move, and give 0.95 eV to phonons, so the emission peaks at 3.28 eV. Of that relaxation, 0.28 eV is the correction for the cell's size, mostly for the ions' polarisation beyond it. The motion and its forces are only those within the cell. By the forces that set off that motion, the phonons' mean energy is 93 meV, and so the Huang–Rhys factor is 10. That makes the band 0.70 eV wide at half its height in the cold, and 0.72 eV at 300 K. The two states' parabolas cross 2.8 eV up, which is the classical barrier to capture without light. Any error in DD-RSH-CAM's gap passes into these energies. Stiff modes rule the phonons' mean energy, so the Huang–Rhys factor is a lower bound. This hybrid's light wasn't checked against measurement.", "The functionals r²SCAN, HSE06 and DD-RSH-CAM agree that this defect can turn positive (a donor level), and that it is stable at a charge of +2, +1 and 0. A level counts here however deep it is, and needn't dope the crystal. Further charges may be stable in each. Of the levels that can be compared, (+2/+1) differs most: r²SCAN, HSE06 and DD-RSH-CAM put it 99%, 99% and 91% of the way up their gaps, and differ by 8% of the gap. In r²SCAN and HSE06 it is taken as shallow, with a hydrogen-like model's depth. Levels that aren't settled in DD-RSH-CAM are left out of this comparison, and the functionals may differ more on those. These results aren't independent: each hybrid starts from r²SCAN's structures and spins and tries no other charge, and r²SCAN takes HSE06's band edges."]}, "run_times": {"this_property": ["Our DFT code, r²SCAN DFPT permittivity and Born charges with their ground state (6 atoms, 200 k-points, further k-points of its own for the field's response): 10 s on 4 vCPUs (AMD EPYC).", "Our DFT code, RPA@r²SCAN dielectric matrix at one q-point with its ground state (6 atoms, 9 k-points, 614 empty bands, 150 eV screening cutoff): 5 s on 4 vCPUs (AMD EPYC).", "Our DFT code, DD-RSH-CAM single point (6 atoms, 147 k-points): 11 s on 16 vCPUs (AMD EPYC).", "Our DFT code, DD-RSH-CAM's screened stand-in single point with band energies (6 atoms, 147 k-points, bands at 5 k-points): 33 s on 16 vCPUs (AMD EPYC).", "Our DFT code, r²SCAN single point (6 atoms, 147 k-points): 3 s on 4 vCPUs (AMD EPYC).", "Our DFT code, HSE06 single point with band energies (6 atoms, 147 k-points, bands at 5 k-points): 23 s on 16 vCPUs (AMD EPYC).", "Our DFT code, r²SCAN single point with band energies (6 atoms, 243 k-points, bands at 4 k-points): 7 s on 4 vCPUs (AMD EPYC).", "Our DFT code, r²SCAN DFPT Γ-point phonons, permittivity and Born charges with their ground state (6 atoms, 200 k-points, further k-points of its own for the field's response): 23 s on 4 vCPUs (Intel Xeon).", "pydefect, finite-size charge corrections, 15 runs: 2 to 4 s each on 4 vCPUs (AMD EPYC), summing to 41 s.", "Our DFT code, DD-RSH-CAM single point of a supercell, 2 runs (1 k-point): 2.0 min (73 atoms) and 2.4 min (72 atoms) on 4 vCPUs (Intel Xeon).", "Our DFT code, DD-RSH-CAM further relaxation of a supercell's atoms, 3 runs (1 k-point): from 3.5 min (72 atoms, 2 steps) to 3.0 h (73 atoms, spin-polarised, 6 steps) on 4 vCPUs (Intel Xeon), summing to 3.5 h.", "Its runs, timed or not, include those on the perfect crystal, and the semilocal search for the defect's structures."]}}